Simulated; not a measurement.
{"defect": "interstitial O", "stack": "amorphous ZrO₂ between TiN(001) electrodes", "series": ["Interstitial O, in a stack of amorphous ZrO₂ between TiN(001) electrodes, by its depth", "Interstitial O at the interface, for amorphous ZrO₂ between electrodes, by the electrode", "Interstitials at interface 2, in a stack of amorphous ZrO₂ between TiN(001) electrodes, by the element"], "model": "The clean cell has 286 atoms and an area of 116 Å², with sides of 10.8 and 10.8 Å. It repeats the electrode and the oxide with no vacuum, so it's a shorted capacitor with two interfaces, whose outer planes of metal are 19.0 Å apart. The electrode is 5 atomic planes of rock-salt TiN(001). It has r²SCAN's lattice. The oxide has its exact formula, with no further oxygen for the electrode. So thin a glass lies partly in layers along the electrodes. The learned potential PET-MAD melted the oxide and cooled it over 19 ps to its bulk's density, with springs that kept the electrode whole and the layers from mixing. r²SCAN took the lowest of 2 such stacks, moved oxygen between its faces and its middle to let out a frozen charge, tried 28 local disturbances on it (none of the last round lowered it by over 0.06 eV), and relaxed its atoms and period. It is one model, and a real interface has many structures. A barrier comes from a straight line through the oxide's inner potentials, extended towards the metal, though in a glass they can bend. ", "method": "Plane-wave PAW DFT, with waves that fade out about a cutoff of 510 eV and end at 561, a shifted 2×2×1 k-mesh and 0.2 eV of Gaussian smearing, extrapolated to none. The meta-GGA r²SCAN relaxed all the atoms. The screened hybrid HSE06, the meta-GGA LAK and the GGA PBEsol are single points on its structures. Each functional's last run had a search for lower electronic states, and a free spin unless a note says otherwise. A hybrid gives the oxide the widest gap of these, and is the least suited to the metal. The learned potential PET-MAD tried it in 14 voids of this region, and relaxed 30 more starts around the best. r²SCAN relaxed 3 of the resulting forms. Before r²SCAN's lowest form was chosen, another learned potential relaxed 64 distortions of the best so far, and r²SCAN relaxed 3 of the new forms that it gave. The lattice is the clean stack's. Every formation energy includes r²SCAN's step to a 4×4×1 mesh, which is +0.00 eV. The oxide's band edges are its bulk's in the same functional, lined up by the potential at its inner atoms. A glass's lie in the tails of its bands. The cell is neutral, so any charge on the defect comes from the electrodes, whose Fermi level sets it. Every value is for this cell's 8.6 × 10¹³ defects per cm², with no correction to a lone defect. Inside the oxide that density favours smaller charges, lowers a positive defect's levels and raises a negative one's. No value has vibrations or temperature.", "known_errors": "Against 10 measured barriers for electrons, in stacks with stoichiometric interfaces, HSE06 was 1.34 eV off on average (42% of their size), mostly too low. That failed our check, as it did no better between like cases than predicting no change. Against 8 measured barriers for electrons, in stacks with oxidised interfaces, HSE06 was 0.80 eV off on average (25% of their size), mostly too low. That failed our check, as it did no better between like cases than predicting no change. A defect's shift of the barrier had the measured sign in 9 of 9 cases in HSE06, as a median over sites, though 7 of those medians were under 0.1 eV. No formation energy or size of a shift was checked. Where this model's barriers differ from a real gate's, a defect inside the oxide can take another charge there, and its energy differs by about its charge times that. In r²SCAN, doubling the cell's area (at one k-point) lowered the formation energies of charged defects inside the oxide by 0.07 to 0.21 eV in HfO₂ (four cases, averaging 3.5% of their mean size) and by 0.4 to 0.5 eV in SiO₂ (three, 23%). It moved two in amorphous Al₂O₃ by −0.1 and +0.7 eV, the second of which had rebuilt the small cell's glass, and two at an interface by up to 0.06 eV. A harder search, from other random starts, agreed within 0.02 eV in 22 of 23 sampled cases, and lowered one O vacancy in a glass by 1.4 eV (23%). Both used only PET-MAD. Further starts from another learned potential lowered 5 of 50 cases by over 0.1 eV, by a median of 0.4 eV (19%) and up to 4.8, and the method says whether this case had those. No search annealed, so a lower form can still be missed, above all in a glass.", "notes": ["In r²SCAN the bonding also changed over 5 Å from the defect (15 bonds), which is particular to this model, and the bands' shifts include that dipole. Atoms there moved by up to 1.6 Å, so in another cell the energy could differ by half an eV or more.", "In HSE06, LAK, r²SCAN and PBEsol the oxide's inner atoms hold a little charge at the Fermi level, in the tails of the electrode's states or in states of their own."], "conventions": "A formation energy exchanges atoms with O₂ molecules. Edges and peaks count from the Fermi level, and the near atoms' places from the defect, with z rising through the oxide from interface 1 to 2. The barrier runs from the Fermi level to the oxide's conduction edge. The bands' shift fades towards a far electrode because the two are shorted. The barrier's shift follows that of the bands back to the nearer interface, and a positive one raises the electrode's effective work function. A peak is one in the density of Kohn–Sham states on the oxide's atoms near the defect, between −5 and +2.8 eV, and isn't a charge transition level. An orbital of both spins that lay wholly on those atoms would count as two states.", "formation_energy_eV": {"HSE06": -4.64, "LAK": -4.99, "r²SCAN": -4.78, "PBEsol": -4.21}, "electron_barrier_of_the_clean_interface_eV": {"HSE06": 1.02, "LAK": 0.59, "r²SCAN": 0.61, "PBEsol": 0.54}, "shift_of_that_barrier_eV": {"HSE06": -0.18, "LAK": 0.0, "r²SCAN": 0.01, "PBEsol": -0.01}, "agreement_of_the_functionals": {"formation_energy": "the same sign in all, with a spread of 0.78 eV, or 17% of its mean size", "shift_of_the_barrier": "within 0.02 eV of zero in some, with a spread of 0.19 eV"}, "relaxed_structure": {"r²SCAN": {"bonds_angstrom": {"O287": {"Ti20": 2.04, "Zr168": 2.1, "Zr277": 2.26, "Zr276": 2.35}}, "new_bonds_between_host_atoms_angstrom": {"N18–Zr148": 2.41, "O135–Zr252": 2.37, "Zr168–O174": 2.36, "Zr168–O273": 2.21, "Zr183–O221": 2.46, "O197–Zr276": 2.59, "O201–Zr202": 2.82, "O201–Zr252": 2.03, "Zr238–O240": 2.32, "Zr238–O271": 2.33, "Zr259–O284": 2.54}, "broken_bonds_angstrom": {"Ti20–O201": 4.31, "Zr144–O172": 3.39, "Zr148–O174": 3.61, "O154–Zr252": 3.18, "O161–Zr238": 3.13, "Zr167–O240": 3.04, "Zr168–O201": 3.3, "O171–Zr259": 3.3, "O174–Zr202": 3.41, "Zr183–O206": 3.44, "Zr194–O286": 2.85, "Zr205–O221": 3.77, "O211–Zr217": 3.09, "O228–Zr242": 3.83, "Zr234–O257": 2.87, "Zr242–O262": 3.81, "Zr259–O286": 3.29}, "largest_move_of_a_host_atom_angstrom": {"within 5 Å": 2.12, "beyond": 1.63}, "near_atoms_angstrom": {"O287": [0.0, 0.0, 0.0], "Ti20": [-0.1, 0.01, 2.04], "Zr168": [-0.88, 1.72, -0.83], "Zr277": [2.17, 0.3, -0.58], "Zr276": [0.13, -2.22, -0.75], "O201": [0.95, -0.73, -2.08], "O216": [1.35, 2.37, -0.22], "N8": [2.01, 0.42, 1.93], "O261": [2.26, -1.69, 0.03], "O273": [-1.77, 0.25, -2.22], "N16": [0.35, -2.08, 2.0], "N9": [-0.52, 2.06, 1.98], "O180": [-1.75, -2.4, 0.01], "N17": [-2.14, -0.38, 2.09], "O278": [-2.76, 1.81, -0.01], "O272": [0.2, 2.04, -2.63], "Ti13": [1.59, 2.47, 1.99]}}}, "other_minima_without_the_electronic_search": {"r²SCAN": [{"eV_higher": 0.56, "bonded_to": "three Zr and one Ti"}, {"eV_higher": 1.31, "bonded_to": "three Zr and one Ti", "spin_in_the_oxide_muB": 0.4}]}, "electrons": {"HSE06": {"oxide_edges_nearest_the_defect_in_the_clean_stack_eV": {"valence": -4.05, "conduction": 1.02}, "those_edges_as_the_layer_of_defects_shifts_them_eV": {"valence": -4.14, "conduction": 0.92}, "peaks_that_it_adds_in_that_gap": "none found", "bader_electrons_gained_by_the_electrode": -0.13, "bader_charges": {"O287": -1.36, "Ti20": 2.0, "Zr168": 2.71, "Zr277": 2.7, "Zr276": 2.7}, "their_changes_from_the_clean_stack": {"Ti20": 0.12, "Zr168": 0.1, "Zr277": 0.09, "Zr276": 0.07}, "spin_on_the_near_atoms_muB": 0.0, "shift_of_the_oxide's_bands_eV_by_distance_from_that_interface": {"5 Å": -0.1, "7 Å": -0.17, "10 Å": -0.03, "12 Å": 0.01, "15 Å": 0.0}}, "LAK": {"oxide_edges_nearest_the_defect_in_the_clean_stack_eV": {"valence": -3.51, "conduction": 0.59}, "those_edges_as_the_layer_of_defects_shifts_them_eV": {"valence": -3.46, "conduction": 0.64}, "peaks_that_it_adds_in_that_gap": "none found", "bader_electrons_gained_by_the_electrode": -0.21, "bader_charges": {"O287": -1.35, "Ti20": 2.01, "Zr168": 2.69, "Zr277": 2.69, "Zr276": 2.68}, "their_changes_from_the_clean_stack": {"Ti20": 0.12, "Zr168": 0.09, "Zr277": 0.08, "Zr276": 0.06}, "spin_on_the_near_atoms_muB": 0.0, "shift_of_the_oxide's_bands_eV_by_distance_from_that_interface": {"5 Å": 0.05, "7 Å": 0.01, "10 Å": 0.04, "12 Å": 0.06, "15 Å": 0.03}}, "r²SCAN": {"oxide_edges_nearest_the_defect_in_the_clean_stack_eV": {"valence": -3.39, "conduction": 0.61}, "those_edges_as_the_layer_of_defects_shifts_them_eV": {"valence": -3.33, "conduction": 0.66}, "peaks_that_it_adds_in_that_gap": "none found", "bader_electrons_gained_by_the_electrode": -0.21, "bader_charges": {"O287": -1.33, "Ti20": 1.95, "Zr168": 2.66, "Zr277": 2.65, "Zr276": 2.65}, "their_changes_from_the_clean_stack": {"Ti20": 0.11, "Zr168": 0.09, "Zr277": 0.09, "Zr276": 0.07}, "spin_on_the_near_atoms_muB": 0.0, "shift_of_the_oxide's_bands_eV_by_distance_from_that_interface": {"5 Å": 0.06, "7 Å": 0.01, "10 Å": 0.05, "12 Å": 0.06, "15 Å": 0.04}}, "PBEsol": {"oxide_edges_nearest_the_defect_in_the_clean_stack_eV": {"valence": -2.94, "conduction": 0.54}, "those_edges_as_the_layer_of_defects_shifts_them_eV": {"valence": -2.91, "conduction": 0.57}, "peaks_that_it_adds_in_that_gap": "none found", "bader_electrons_gained_by_the_electrode": -0.19, "bader_charges": {"O287": -1.27, "Ti20": 1.84, "Zr168": 2.54, "Zr277": 2.54, "Zr276": 2.54}, "their_changes_from_the_clean_stack": {"Ti20": 0.1, "Zr168": 0.1, "Zr277": 0.09, "Zr276": 0.07}, "spin_on_the_near_atoms_muB": 0.0, "shift_of_the_oxide's_bands_eV_by_distance_from_that_interface": {"5 Å": 0.03, "7 Å": -0.01, "10 Å": 0.03, "12 Å": 0.04, "15 Å": 0.03}}}, "run_times": ["survey of an interstitial's places with the learned potential PET-MAD (287 atoms): 164 s on 16 vCPUs (Intel Xeon).", "search of the defect's forms with the learned potential PET-MAD (287 atoms): 339 s on 16 vCPUs (Intel Xeon).", "relaxation with r²SCAN, 8 runs (286 to 287 atoms): 113 to 2,046 s each on 16 vCPUs (AMD EPYC, Intel Xeon).", "single point with r²SCAN, 2 runs (286 to 287 atoms): 1,568 to 2,444 s each on 16 vCPUs (AMD EPYC).", "relaxations with a learned potential, and not DFT (287 atoms): 13 s on one shared H100.", "single point with r²SCAN, 2 runs (286 to 287 atoms): 1,083 to 1,244 s each on 32 vCPUs (AMD EPYC, Intel Xeon).", "single point with HSE06 (286 atoms): 397 s on one H200.", "single point with HSE06 (287 atoms): 250 s on one H100.", "single point with LAK, 2 runs (286 to 287 atoms): 2,735 to 4,115 s each on 16 vCPUs (AMD EPYC, Intel Xeon).", "single point with PBEsol, 2 runs (286 to 287 atoms): 703 to 1,649 s each on 16 vCPUs (AMD EPYC, Intel Xeon)."]}